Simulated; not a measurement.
{"formula": "CaCoO3", "space_group": "P2_1/m", "property": "refractive index and optical absorption", "method": {"name": "r²SCAN+U by independent particles, moved to HSE06's gap, without excitons, local fields, phonons or spin–orbit coupling", "program": "dft", "known_error": "We have no test on magnets, and in our tests on 54 other crystals with direct gaps over 1.2 eV, it missed the refractive index measured below the gap by 3% on average."}, "notes": ["In a magnet one shift for all transitions is crude, and those within an ion's own shell, which colour many such crystals, are missing.", "The onsets share the error of HSE06's gap. In our tests on 44 magnetic insulators of 3d metals, HSE06 missed the measured gap, mostly an edge of absorption, by 0.7 eV on average, and was usually too wide.", "The remaining notes are on the crystal's structure and ground state.", "In our tests on oxides, the gap in r²SCAN with a U missed measured ones by 0.5 eV on average, and was about as often too wide as too narrow.", "r²SCAN+U can choose the wrong magnetic order, or give one to a crystal that really has none.", "With a U, an order of the d orbitals can distort a crystal far more than it really does."], "structure": {"cell": {"a": 2.922, "b": 7.032, "c": 5.034, "beta": 105.77}, "sites": [["Ca", "2e", 0.2517, 0.25, 0.5039], ["Co", "2a", 0, 0, 0], ["O", "2e", 0.9248, 0.25, 0.8723], ["O", "4f", 0.3719, 0.5465, 0.7535]], "relaxed_in": "r²SCAN+U (U = 2.3 eV on Co)", "starting_structure": "a calculated one from the Alexandria database"}, "values": {"refractive_index_at_long_wavelengths": 2.83, "electronic_permittivity": 8.03, "refractive_index_at_589_nm": 3.81, "refractive_index_at_589_nm_by_polarisation": {"at 37° from c": 2.91, "at 21° from a": 3.78, "along b": 4.57}, "birefringence_at_long_wavelengths": 0.604, "birefringence_at_589_nm": 1.657, "abbe_number": null, "onset_of_direct_absorption_at_1_per_μm_eV": 2.15, "onset_above_band_gap_eV": 0.03, "onset_of_direct_absorption_at_10_per_μm_eV": 2.19, "direct_absorption_at_589_nm_per_μm": 0, "efficiency_of_an_ideal_solar_cell_0.5_μm_thick_by_direct_absorption_percent": 19.2}, "ground_state": {"method": "r²SCAN+U", "program": "dft", "energy_above_hull_meV_per_atom": 100, "magnetic_order": "antiferromagnetic"}, "notes_on_the_results": {"notes": ["Every transition is moved up by 0.86 eV, which makes the least direct gap 2.15 eV, as in HSE06. The band gap in HSE06 is 2.13 eV, and without phonons nothing is absorbed between the two.", "The transition across r²SCAN+U's least direct gap is forbidden or nearly so: its Kane energy 2|p|²/m is under 0.01 eV. The first transition at that point whose mean Kane energy is 1 eV or more lies 2.30 eV higher. But absorption is strong just above that gap, so the transition across the least direct gap doesn't describe the edge.", "The polarisations' onsets lie close together: their spread, from where one reaches 1 per μm to where all do, is 0.07 eV.", "Up to 9 eV, the mean ε₂, smoothed by 0.1 eV, has peaks of 9.3 at 2.5 eV and 8.3 at 4.1 eV.", "The mean index rises by 0.0608 from 656 to 486 nm, for an Abbe number of 46.7, which doesn't count, since the crystal absorbs at or near those wavelengths.", "Sunlight (AM1.5G) offers 11.9 mA/cm² above the band gap of 2.13 eV, of which a film 500 nm thick on a mirror, with no reflection at its front, absorbs 11.4. With only the radiative loss of a perfect absorber with that gap, a film's efficiency would be 19.2%.", "The remaining notes are on the crystal's structure and ground state.", "The crystal's relaxation began in space group Cmcm with 10 atoms in the primitive cell, and didn't keep that symmetry."]}, "run_times": {"this_property": ["HSE06 single point with band energies (20 atoms, 40 k-points, bands at 6 k-points, spin-polarised): 70 s on 16 vCPUs (Intel Xeon).", "r²SCAN+U single point with independent-particle optics (20 atoms, 210 k-points, 105-point k-mesh for the optics, 179 bands, k·p interpolation between the k-points, spin-polarised): 91 s on 16 vCPUs (AMD EPYC).", "r²SCAN+U single point with independent-particle optics (20 atoms, 210 k-points, 1 k-point for the optics, 65 empty bands, spin-polarised): 65 s on 16 vCPUs (AMD EPYC).", "Together these used 60 vCPU-minutes."]}}